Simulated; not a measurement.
{"title": "the first reaction of Cl₂ near the Ge–Si back bond of (*Si)₂(*SiCl)GeCl, on Si(100)-(2×1), with one Cl on each dimer atom", "sort": "an etchant's first reaction at a bond", "process": "chemical etching, by neutral molecules or atoms in a vacuum, with no ions, light or solvent", "equation": "the surface + Cl₂(g) → Cl (held as an anion, with a Bader charge of -0.6, near the surface but with no covalent bond to it) + Cl (on a further Si50 and a further Si53), with the surface's Si50–Si53 parted", "notation": "A star marks an atom that is bound to the rest of the solid, a dot a dangling bond, and (g) one molecule or atom in the gas.", "surface": "Si(100)-(2×1), with one Cl on each dimer atom. Ge took the place of the reacting Si atom.", "molecules": ["Cl₂, chlorine"], "method": {"slab": "The slab was cut from the bulk crystal, with 7 atomic layers and an H-capped back. The lowest 2 layers and their H are held. For this record DFT relaxed all but the 32 held atoms of the slab's 80 (GeSi₅₅H₁₆Cl₈), in a periodic cell of 10.87 by 10.87 Å at 90° (1.18 nm²) that is 27.5 Å high.", "dft": "Plane-wave PAW DFT, with a cutoff of 510 eV (around which the plane waves fade out), a 2×2 mesh of k-points shifted from Γ by 0.5 and 0.5 of a step, Gaussian smearing of 0.01 eV and a dipole correction. Each gas is one molecule in a box, at the same cutoff. Structures were converged on r²SCAN+rVV10's own forces, to 0.03 eV/Å unless a doubt says otherwise, by our optimiser, in which a learned potential only chooses the next point. Each energy is then a single point with a search for lower electronic states, magnetic ones included. The values in HSE06-D3(BJ), rev-vdW-DF2 and RPBE are such single points on r²SCAN+rVV10's structures, and not those methods' own minima or saddles. RPBE has no dispersion term, so can put a state that dispersion binds, as it does a large adsorbed molecule, far too high.", "search": "Paths were searched with the potential PET-MAD (PET-MAD-S 1.6, learned from r²SCAN without spin), with D3(BJ) added. From 5 choices of reacting atoms it relaxed 96 poses with the bonds half made, tried to climb from 16 of them to saddles, and drove the bonds from 10 other starts, and found 9 paths, repeats included. The choices were of these sorts: end on; side on. 3 of the lowest paths were then tried in DFT. Each saddle has a negative curvature in DFT, and was followed down on both sides. A lower path, or another reaction altogether, may exist. Any barrier between the gas and the path's start wasn't searched for in DFT. Beside those counts, a second search from 38 new starts, with another learned potential, offered DFT no further path. Paths that begin after some other reaction were refused. ", "clusters": "A value “on a cluster” is the slab's in HSE06-D3(BJ), plus the named method's less HSE06-D3(BJ)'s on H12Cl4Si9, which is cut from each structure around the reacting atoms, with H on its 12 cut bonds. A gas is its own cluster. Those runs are the DFT code's, all-electron and scalar-relativistic, with the functionals in x2c-TZVPPall with added diffuse functions, and with no counterpoise correction. Whatever the cluster leaves out, such as most of a molecule's binding by dispersion, stays the hybrid's. As a test of the cut, the change from r²SCAN+rVV10 to HSE06-D3(BJ) in the barrier differs by 0.01 eV between cluster and slab, or 1% of that value.", "zero_point_terms": "They are harmonic, from the vibrations of 10 atoms at and around the reacting bonds, with all the others held.", "warnings": "The optimiser's points go through the program's interface for dynamics, which can warn of a trajectory's energy whenever the search jumps to an unrelated structure. A real change of electronic state at a given structure shows against its single point, and is then listed as a doubt."}, "known_errors": ["Where 17 saddles from the same search were set against experiments, mostly for small molecules on silicon and metals, r²SCAN+rVV10's energy from the gas was off by 0.38 eV on average (70% of their mean size), and too low in 16. Against seven measured activation energies of eliminations from silanes, halodisilanes and germanes in the gas, r²SCAN+rVV10 with zero-point terms was off by 0.18 eV on average (8%), and missed our mark on the changes between like reactions (0.28 eV off, or about 100% of their mean size). On those molecules ωB97M-V (7%) and CCSD(T) (5%) met our marks. The highest step of one atom's removal didn't predict the measured activation energies of eight whole etches of Si and SiO₂, and missed our mark. Three of those, all by halogens or their atoms, had a stage for which no path to a stable product was found, and the other five were off by 0.8 eV on average (about 80%).", "In a random 44 steps with a whole barrier, a harder search from another seed moved that by a mean 0.04 eV (3%), and lowered no highest saddle by over 0.05 eV, but in two it found only a barrier 0.3 or 0.5 eV (5 or 48%) higher. Of eight with a partial or stray path, it lowered one by 1.05 eV (75% of those barriers' mean). Of 11 with no barrier, it gave a saddle in one. ", "Energies are electronic ones, extrapolated to no smearing, with no zero-point, thermal or entropy terms and no spin–orbit coupling. They hold for this slab and coverage, and the slab's size wasn't varied for this case.", "Only this bond was searched, so the etchant may react more easily at another. "], "reacting_bonds": {"mechanism_searched": "A search for the cleavage of just this bond found no path from the whole etchant and surface. So this one asked only for one Cl–Cl bond's parting beside it, and the equation tells what followed.", "bonds_to_break": ["Cl81–Cl82"], "other_pairs_that_may_bond_or_part": ["Si50–Si53", "Si50–Cl81", "Si53–Cl81"]}, "outcome": "One saddle was found on the path. ", "values": [{"quantity": "barrier", "definition": "The energy of the saddle less that of the adsorbed complex. The path itself starts 0.03 eV above the latter, and no barrier between those two was calculated.", "eV": {"r²SCAN+rVV10": 0.67, "HSE06-D3(BJ)": 0.8, "rev-vdW-DF2": 0.59, "RPBE": 1.17, "ωB97M-V on a cluster": 1.02}, "agreement": "The slab's 3 methods with dispersion span 0.21 eV, or 31% of r²SCAN+rVV10's value.", "zero_point_term_to_add_eV": {"r²SCAN+rVV10": -0.01}}, {"quantity": "saddle's energy from the gas", "definition": "The energy of the saddle less that of the reactants apart. It's negative where the saddle lies below the gas's level.", "eV": {"r²SCAN+rVV10": 0.46, "HSE06-D3(BJ)": 0.6, "rev-vdW-DF2": 0.39, "RPBE": 1.29, "ωB97M-V on a cluster": 0.82}, "agreement": "The slab's 3 methods with dispersion agree on the sign, and span 0.21 eV, or 46% of r²SCAN+rVV10's value. RPBE, without dispersion, has the same sign as r²SCAN+rVV10.", "zero_point_term_to_add_eV": {"r²SCAN+rVV10": 0.0}}, {"quantity": "reverse barrier", "definition": "The energy of the saddle less that of the path's end.", "eV": {"r²SCAN+rVV10": 0.71, "HSE06-D3(BJ)": 0.63, "rev-vdW-DF2": 0.59, "RPBE": 0.47, "ωB97M-V on a cluster": 0.73}, "agreement": "The slab's 3 methods with dispersion span 0.12 eV, or 17% of r²SCAN+rVV10's value.", "zero_point_term_to_add_eV": {"r²SCAN+rVV10": -0.03}}, {"quantity": "largest rise", "definition": "Each method's own largest rise from one state to a later one, between the reactants and the products, among the states that it calculated. In r²SCAN+rVV10 it's from the adsorbed complex to the saddle.", "eV": {"r²SCAN+rVV10": 0.67, "HSE06-D3(BJ)": 0.8, "rev-vdW-DF2": 0.59, "RPBE": 1.29, "ωB97M-V on a cluster": 1.02}, "agreement": "The slab's 3 methods with dispersion span 0.21 eV, or 31% of r²SCAN+rVV10's value.", "zero_point_term_to_add_eV": {"r²SCAN+rVV10": -0.01}}, {"quantity": "adsorption energy", "definition": "The energy of the adsorbed complex less that of the reactants apart. It's negative where the gas binds, before it reacts. Only places near the reacting sites were searched.", "eV": {"r²SCAN+rVV10": -0.21, "HSE06-D3(BJ)": -0.21, "rev-vdW-DF2": -0.19, "RPBE": 0.11, "ωB97M-V on a cluster": -0.2}, "agreement": "The slab's 3 methods with dispersion agree on the sign, and span 0.02 eV, or 10% of r²SCAN+rVV10's value. RPBE, without dispersion, has the opposite sign to r²SCAN+rVV10.", "zero_point_term_to_add_eV": {"r²SCAN+rVV10": 0.01}}, {"quantity": "reaction energy", "definition": "The energy of the path's end less that of the reactants apart. It's negative where the step releases energy. The product is the minimum in which this path ends, and may not be the lowest.", "eV": {"r²SCAN+rVV10": -0.25, "HSE06-D3(BJ)": -0.03, "rev-vdW-DF2": -0.2, "RPBE": 0.82, "ωB97M-V on a cluster": 0.09}, "agreement": "The slab's 3 methods with dispersion agree on the sign, and span 0.22 eV, or 88% of r²SCAN+rVV10's value. RPBE, without dispersion, has the opposite sign to r²SCAN+rVV10. ωB97M-V on a cluster has the opposite sign to r²SCAN+rVV10.", "zero_point_term_to_add_eV": {"r²SCAN+rVV10": 0.03}}], "rate_constants": {"about": "log₁₀ of rates in s⁻¹ over one saddle at one site, by harmonic transition-state theory. Each takes its method's energies, and r²SCAN+rVV10's quantum vibrations of the atoms that the zero-point terms cover, with those under 50 cm⁻¹ raised to that. The spread is that of the methods with dispersion. It isn't the whole error, since tunnelling, other paths, anharmonic motion and the other atoms' entropy are left out. None is given where a barrier is too low for the theory, or from a molecule that the method binds by under 3kT. They haven't been checked against measurements, and aren't rates of growth or etching.", "tables": [{"of": "From the gas over the saddle. It's for a free site and an ideal gas at 1 Torr, and holds while adsorbed molecules mostly desorb again. None is given where they would mostly fill the site.", "rates": [{"celsius": 25, "log10_per_second": {"r²SCAN+rVV10": -6.1, "HSE06-D3(BJ)": -8.5, "rev-vdW-DF2": -5.0, "RPBE": -20.1, "ωB97M-V on a cluster": -12.2}, "spread_in_decades": 7.2}, {"celsius": 250, "log10_per_second": {"r²SCAN+rVV10": -2.5, "HSE06-D3(BJ)": -3.8, "rev-vdW-DF2": -1.9, "RPBE": -10.5, "ωB97M-V on a cluster": -6.0}, "spread_in_decades": 4.1}, {"celsius": 600, "log10_per_second": {"r²SCAN+rVV10": -0.4, "HSE06-D3(BJ)": -1.2, "rev-vdW-DF2": 0.0, "RPBE": -5.2, "ωB97M-V on a cluster": -2.5}, "spread_in_decades": 2.5}]}, {"of": "From the adsorbed complex over the saddle. The molecule can desorb instead, so this doesn't rank gases by how readily they react.", "rates": [{"celsius": 25, "log10_per_second": {"r²SCAN+rVV10": 0.6, "HSE06-D3(BJ)": -1.8, "rev-vdW-DF2": 1.9, "RPBE": null, "ωB97M-V on a cluster": -5.5}, "spread_in_decades": 7.4}, {"celsius": 250, "log10_per_second": {"r²SCAN+rVV10": 5.3, "HSE06-D3(BJ)": 4.0, "rev-vdW-DF2": 6.1, "RPBE": null, "ωB97M-V on a cluster": 1.9}, "spread_in_decades": 4.2}]}, {"of": "Backwards from the path's end over the saddle.", "rates": [{"celsius": 25, "log10_per_second": {"r²SCAN+rVV10": 1.0, "HSE06-D3(BJ)": 2.4, "rev-vdW-DF2": 3.0, "RPBE": 5.0, "ωB97M-V on a cluster": 0.7}, "spread_in_decades": 2.3}, {"celsius": 250, "log10_per_second": {"r²SCAN+rVV10": 6.1, "HSE06-D3(BJ)": 6.9, "rev-vdW-DF2": 7.2, "RPBE": 8.4, "ωB97M-V on a cluster": 5.9}, "spread_in_decades": 1.3}, {"celsius": 600, "log10_per_second": {"r²SCAN+rVV10": 8.8, "HSE06-D3(BJ)": 9.3, "rev-vdW-DF2": 9.5, "RPBE": 10.2, "ωB97M-V on a cluster": 8.7}, "spread_in_decades": 0.8}]}]}, "states": {"about": "All of these are r²SCAN+rVV10's, unless a key names another method. An atom's number is its place in the cell, and a bonded neighbour is any atom within about 1.3 times the sum of the covalent radii, which at a saddle can be a mere contact. Energies count from the surface before the step, with any arriving gas far away. An imaginary wavenumber is from DFT's curvature along a direction that the optimiser's model gave, so its size is a lower limit. Bader's charges are left out where their basins were doubtful, and on a slab with covalent bonds between like atoms, where their signs can mislead. Löwdin's are on another scale, and are too positive by the electrons that their orbitals miss, as their mean shows. A slab's gap and edges are those of the whole thin slab at its k-points, surface states and underside included, so they aren't the material's own. Those points omit Γ, so they can overstate even the slab's gap, and serve only to compare states. Where a molecule has no bound empty level, its LUMO is a state of its box. The dipole is the whole cell's, and is positive where its positive end is on top.", "in_order": [{"state": "the surface before the step", "is": "a minimum", "lengths_Å": {"Si50–Si53": 2.42}, "bonded_neighbours_Å": {"Si50": "Cl74 2.06, Si41 2.35, Si42 2.35, Si53 2.42", "Si53": "Cl77 2.06, Si45 2.36, Si44 2.36, Si50 2.42"}, "loewdin_charges_e": {"Si50": 0.38, "Si53": 0.37, "mean of all atoms": 0.04}, "gap_eV": {"r²SCAN+rVV10": 1.51, "HSE06-D3(BJ)": 1.95}, "band_edges_from_the_vacuum_eV": {"r²SCAN+rVV10": {"highest_filled": -6.27, "lowest_empty": -4.77}, "HSE06-D3(BJ)": {"highest_filled": -6.61, "lowest_empty": -4.65}}, "dipole_e_Å": -0.71}, {"state": "the arriving gas", "is": "a molecule of Cl₂", "lengths_Å": {"Cl81–Cl82": 1.99}, "bonded_neighbours_Å": {"Cl81": "Cl82 1.99", "Cl82": "Cl81 1.99"}, "loewdin_charges_e": {"Cl81": 0.05, "Cl82": 0.05, "mean of all atoms": 0.05}, "homo_lumo_gap_eV": {"r²SCAN+rVV10": 3.47, "HSE06-D3(BJ)": 4.75}}, {"state": "the adsorbed complex", "is": "a minimum off the path, the lowest that was found with the gas whole, which may lie at another site", "energy_eV": -0.21, "lengths_Å": {"Cl81–Cl82": 2.0, "Cl81–Cl73": 3.1, "Cl81–Cl76": 3.56}, "bonded_neighbours_Å": {"Cl73": "Ge49 2.18", "Cl76": "Si52 2.05", "Cl81": "Cl82 2.00", "Cl82": "Cl81 2.00"}, "loewdin_charges_e": {"Cl73": -0.22, "Cl76": -0.18, "Cl81": 0.04, "Cl82": 0.02, "mean of all atoms": 0.04}, "gap_eV": {"r²SCAN+rVV10": 1.51, "HSE06-D3(BJ)": 1.95}, "dipole_e_Å": -0.79}, {"state": "the path's start", "is": "a minimum", "energy_eV": -0.17, "lengths_Å": {"Cl81–Cl82": 1.99, "Si50–Si53": 2.42, "Si50–Cl81": 4.86, "Si53–Cl81": 4.84}}, {"state": "the saddle", "is": "a saddle", "energy_eV": 0.46, "lengths_Å": {"Cl81–Cl82": 2.11, "Si50–Si53": 2.64, "Si50–Cl81": 2.75, "Si53–Cl81": 2.71}, "imaginary_wavenumber_per_cm": 86, "bonded_neighbours_Å": {"Si50": "Cl74 2.07, Si41 2.36, Si42 2.36, Si53 2.64", "Si53": "Cl77 2.07, Cl81 2.71, Si44 2.36, Si45 2.37, Si50 2.64", "Cl81": "Cl82 2.11, Si53 2.71", "Cl82": "Cl81 2.11"}, "loewdin_charges_e": {"Si50": 0.39, "Si53": 0.4, "Cl81": 0.05, "Cl82": -0.06, "mean of all atoms": 0.04}, "gap_eV": {"r²SCAN+rVV10": 1.2, "HSE06-D3(BJ)": 1.73}, "dipole_e_Å": -0.77}, {"state": "the path's end", "is": "a minimum", "energy_eV": -0.25, "lengths_Å": {"Cl81–Cl82": 2.62, "Si50–Si53": 3.41, "Si50–Cl81": 2.27, "Si53–Cl81": 2.2}, "bonded_neighbours_Å": {"Si50": "Cl74 2.03, Cl81 2.27, Si41 2.32, Si42 2.32", "Si53": "Cl77 2.01, Cl81 2.20, Si45 2.33, Si44 2.33", "Cl81": "Si53 2.20, Si50 2.27", "Cl82": "none"}, "loewdin_charges_e": {"Si50": 0.5, "Si53": 0.6, "Cl81": 0.13, "Cl82": -0.56, "mean of all atoms": 0.04}, "gap_eV": {"r²SCAN+rVV10": 0.83, "HSE06-D3(BJ)": 1.22}, "dipole_e_Å": -1.46}]}, "structures": {"about": "Positions in Å of the reacting groups and the atoms that hold them, with the vacuum along +z. The minima and saddles are r²SCAN+rVV10's. The slab is periodic in its plane, so two bonded atoms may be printed a cell apart.", "the path's start": "Si41 4.16 6.76 13.72; Si42 6.87 9.45 13.72; Si44 6.73 4.14 13.73; Si45 9.45 6.86 13.72; Si50 5.95 7.66 14.94; Si53 7.66 5.94 14.94; Cl74 5.46 8.17 16.87; Cl77 8.18 5.45 16.87; Cl81 5.56 5.50 19.27; Cl82 4.35 4.17 20.14", "the saddle": "Si41 4.16 6.75 13.76; Si42 6.91 9.43 13.68; Si44 6.72 4.14 13.76; Si45 9.42 6.90 13.68; Si50 5.89 7.75 15.00; Si53 7.75 5.87 15.00; Cl74 5.15 8.95 16.51; Cl77 8.98 5.13 16.48; Cl81 5.96 5.91 17.04; Cl82 5.43 5.29 18.98", "the path's end": "Si41 4.13 6.74 13.68; Si42 6.90 9.49 13.68; Si44 6.70 4.10 13.68; Si45 9.47 6.91 13.67; Si50 5.65 7.97 14.92; Si53 8.05 5.55 14.91; Cl74 4.70 8.96 16.43; Cl77 9.23 4.48 16.14; Cl81 6.82 6.65 16.36; Cl82 7.52 5.56 18.63"}, "run_times": ["r²SCAN+rVV10 relaxation, with the learned potential PET-MAD choosing the steps, 9 runs (80 to 82 atoms): 35 to 140 s each on 16 vCPUs (AMD EPYC, AMD EPYC 9755, Intel Xeon, Intel Xeon 6975P-C).", "r²SCAN+rVV10 single point, with a search for lower electronic states, 15 runs (80 to 82 atoms): 54 to 265 s each on 16 vCPUs (AMD EPYC, AMD EPYC 9755, Intel Xeon).", "search for the step's paths with the learned potential PET-MAD and D3(BJ), 2 runs (82 atoms): 2,086 to 4,333 s each on 16 vCPUs (AMD EPYC).", "starts for a second search with the learned potential PET-MAD and D3(BJ), 2 runs (82 atoms): 260 to 263 s each on 8 vCPUs (AMD EPYC).", "searches for saddles and their ends with a learned potential, and not DFT, 2 runs (82 atoms): 37 to 169 s each on one shared H100.", "r²SCAN+rVV10 relaxation of a molecule in the DFT code, with the learned potential PET-MAD choosing the steps (2 atoms): 10 s on 8 vCPUs (AMD EPYC).", "r²SCAN+rVV10 single point of a molecule in the DFT code, with a search for lower electronic states (2 atoms): 13 s on 8 vCPUs (AMD EPYC).", "r²SCAN+rVV10 search for saddles and their ends in the DFT code, with the learned potential PET-MAD choosing the steps, 2 runs (82 atoms): 914 to 13,933 s each on 16 vCPUs (AMD EPYC, AMD EPYC 9755).", "search for the lowest product with the learned potential PET-MAD and D3(BJ) (82 atoms): 166 s on 16 vCPUs (AMD EPYC).", "rev-vdW-DF2 single point of a molecule in the DFT code, with a search for lower electronic states (2 atoms): 9 s on 8 vCPUs (AMD EPYC).", "RPBE single point of a molecule in the DFT code, with a search for lower electronic states (2 atoms): 5 s on 8 vCPUs (AMD EPYC).", "HSE06-D3(BJ) single point of a molecule in the DFT code, with a search for lower electronic states (2 atoms): 9 s on 8 vCPUs (AMD EPYC).", "ωB97M-V single point of a molecule in the DFT code, with a search for lower electronic states (2 atoms): 19 s on 8 vCPUs (AMD EPYC).", "rev-vdW-DF2 single point, with a search for lower electronic states, 3 runs (80 to 82 atoms): 56 to 74 s each on 16 vCPUs (AMD EPYC, Intel Xeon, Intel Xeon 6975P-C).", "RPBE single point, with a search for lower electronic states, 3 runs (80 to 82 atoms): 37 to 89 s each on 16 vCPUs (AMD EPYC, Intel Xeon 6975P-C).", "HSE06-D3(BJ) single point, with a search for lower electronic states (80 atoms): 14 s on one H200.", "ωB97M-V single point, with a search for lower electronic states (80 atoms): 38 s on one H200.", "HSE06-D3(BJ) single point, with a search for lower electronic states, 2 runs (82 atoms): 15 to 16 s each on one H100.", "ωB97M-V single point, with a search for lower electronic states, 2 runs (82 atoms): 36 to 37 s each on one H100.", "r²SCAN+rVV10 force constants by finite differences in the DFT code, 11 runs (80 to 82 atoms): 336 to 1,631 s each on 16 vCPUs (AMD EPYC, AMD EPYC 9755, Intel Xeon).", "r²SCAN+rVV10 force constants by finite differences in the DFT code (2 atoms): 23 s on 8 vCPUs (AMD EPYC).", "rev-vdW-DF2 single points on 3 structures in the DFT code, with a search for lower electronic states, 2 runs (82 atoms): 260 to 608 s each on 16 vCPUs (Intel Xeon).", "RPBE single points on 3 structures in the DFT code, with a search for lower electronic states, 2 runs (82 atoms): 180 to 222 s each on 16 vCPUs (AMD EPYC, Intel Xeon).", "HSE06-D3(BJ) single points on 3 structures in the DFT code, with a search for lower electronic states, 2 runs (82 atoms): 45 to 46 s each on one H100.", "search for open lines to the bond with the learned potential PET-MAD and D3(BJ) (82 atoms): 376 s on 16 vCPUs (AMD EPYC).", "search for an intact product with the learned potential PET-MAD and D3(BJ) (82 atoms): 361 s on 16 vCPUs (AMD EPYC).", "r²SCAN+rVV10 search for a direct attack in the DFT code, with the learned potential PET-MAD choosing the steps (82 atoms): 245 s on 16 vCPUs (AMD EPYC).", "single points of a molecule or a capped cluster in HSE06-D3(BJ), ωB97M-V, r²SCAN+rVV10, in a triple-zeta basis, in the DFT code, 5 runs (2 to 25 atoms): 3 to 63 s each on 8 vCPUs (AMD EPYC, AMD EPYC 9755)."]}